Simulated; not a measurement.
{"material": "amorphous SiO₂/largely crystalline HfO₂ with an oxide layer of 75% Ga and 25% Nb", "family": "dipole layers between amorphous silica and largely crystalline hafnia", "design": {"dopant": "Nb", "codopant": "Ga", "share": 75}, "added_cations_1e14_per_cm2": {"Ga": 5.44, "Nb": 1.81}, "method": "Learned potentials made this structure. NEP89 quenched the two films, and PET-MAD relaxed them, and then, with every mass set to 25 u, melted the middle of the stack at 5000 K, held it at 3200 K for 4.5 ps, cooled it to 1400 K in 9 ps and then to 100 K, and relaxed it. r²SCAN at 500 eV (PAW, Γ point, dipole correction) then relaxed it for up to 12 steps, towards 0.12 eV/Å. Atoms tagged 0 stayed where the potentials put them, and those tagged 2 moved as one body. The undoped stacks' and crystalline oxides' values were calculated beforehand in the DFT code, with the same PAW files. A threshold shift is the vacuum step of a blank, which is the same stack with a layer of HfO₂, less this stack's.", "check_against_measurements": "This method missed its check: for six elements, differences between mean shifts were 0.32 V off, where 0.25 was allowed and predicting no change gives 0.44. That supports a large change's direction, and not its size. The other quantities are unchecked. No measured shift was compared for Ga. No measured shift was compared for Nb.", "limits": "There is no silicon channel, gate metal or fixed charge, and the layer was put at the interface by hand. The potentials have no explicit long-range electrostatics. PET-MAD's energies favour large dipoles more than r²SCAN's do, so it probably exaggerates differences between layers. The slab's free faces can set its gap. The melt's height is fixed by an assumed volume for each oxide, which the added thickness mostly repeats.", "note": "This is one small glass. Its step scatters from glass to glass by 0.6 to 1.2 V, depending on the layer, so only the mean of many is a prediction. A state's shares are as the DFT code divides it among the atoms, and another division would give other shares.", "zero_of_the_shifts": "The blank only adds HfO₂ to HfO₂, which should shift nothing, yet its vacuum step lies 0.26 ± 0.05 V from that of the stack with no layer, for an unknown cause. So the zero of these shifts is unsure by about that much, and those from the blank were mostly more negative than the measured ones.", "threshold_shift_of_all_cells_V": {"mean": 0.107, "standard_error": 0.062, "cells": 126, "mean_from_the_stack_with_no_layer": 0.369}, "r2SCAN": {"vacuum_step_hafnia_less_silica_eV": -2.178, "slab_gap_eV": 2.911, "highest_filled_state_shares": {"O": 0.95, "Si": 0.01, "Hf": 0.0, "Ga": 0.04, "Nb": 0.0}, "lowest_empty_state_shares": {"O": 0.32, "Si": 0.0, "Hf": 0.06, "Ga": 0.02, "Nb": 0.6}, "threshold_shift_V": 1.171, "largest_force_left_eV_per_angstrom": 0.038, "dopants": {"Ga": {"effective_coordination_number": 4.37, "oxygen_bond_angstrom": 1.883, "share_of_its_oxygens_on_Si": 0.38, "share_of_its_oxygens_on_Hf": 0.52}, "Nb": {"effective_coordination_number": 4.62, "oxygen_bond_angstrom": 1.921, "share_of_its_oxygens_on_Si": 0.1, "share_of_its_oxygens_on_Hf": 0.8}}, "Si_O_Si_bridges": 43, "oxygens_on_one_Si": 10, "O_O_bonds": 0}, "structure_from_the_learned_potentials": {"cell_angstrom": [10.5, 10.5, 29.0], "elements": "O Si O Si O O O O O O Si O Si O O O O Si O Si O O O Si O O Si O O O O Si Si Si O O Si O Si O O O O O O O Si Si Si O Si O Si Si O Si O O O O Si O Si Si O O O O O O Si O O Hf O O Hf Hf Hf Hf O Hf O O Hf O Hf Hf Hf Hf O Hf O O O Hf O O Hf Hf O O O O O O O O O O O Hf Hf O O O O O Hf O Hf Hf O Hf Hf O O O Hf O O O O O O O Hf O O O O O O O Ga O O O O Ga Ga Nb O O Ga Ga O Ga O O O O O O O Nb", "tags": "0111001110100100101001000110011000001110001100011101000001111011111110112112122221121222211112211221122221221212112122212112111222211211111212111111111111111111111111", "positions_angstrom": [[3.092, 1.121, 7.73], [9.136, 9.053, 11.479], [5.488, 5.775, 9.736], [6.16, 9.226, 11.018], [2.183, 6.984, 5.938], [3.866, 6.94, 7.979], [1.6, 2.365, 9.566], [9.777, 8.431, 10.032], [3.422, 1.718, 11.265], [9.058, 6.115, 8.648], [3.367, 0.033, 10.929], [5.565, 9.463, 7.571], [1.804, 0.98, 8.695], [10.146, 5.97, 10.812], [3.583, 2.873, 5.916], [0.832, 9.074, 6.577], [6.477, 1.923, 9.89], [8.568, 6.41, 7.137], [2.245, 10.341, 9.762], [7.041, 9.083, 8.133], [3.903, 4.361, 8.213], [7.416, 6.115, 11.703], [1.005, 6.893, 8.25], [4.42, 4.039, 6.698], [9.868, 6.897, 6.248], [5.996, 1.274, 12.735], [0.17, 2.119, 16.293], [9.535, 0.22, 5.569], [8.294, 2.97, 8.198], [9.095, 2.412, 13.273], [4.922, 10.24, 10.559], [8.001, 0.454, 6.102], [0.483, 0.132, 6.304], [3.167, 1.306, 6.125], [6.786, 10.088, 5.364], [8.024, 4.979, 6.515], [2.624, 5.597, 11.918], [5.174, 3.4, 17.446], [9.126, 3.767, 14.219], [7.524, 7.674, 7.379], [7.779, 2.079, 5.923], [0.487, 0.898, 7.75], [6.702, 8.59, 9.621], [9.409, 5.052, 13.213], [7.997, 10.326, 7.631], [5.934, 3.531, 6.905], [3.774, 6.914, 6.335], [7.881, 2.698, 9.741], [1.965, 2.586, 11.129], [2.867, 9.686, 12.177], [7.532, 3.424, 6.847], [5.484, 4.088, 11.715], [3.947, 5.738, 9.086], [5.308, 9.598, 5.974], [4.627, 8.132, 5.623], [0.841, 7.464, 6.726], [4.285, 0.281, 5.557], [7.681, 4.196, 10.288], [2.95, 9.904, 18.202], [9.896, 10.388, 12.056], [9.76, 1.533, 12.021], [4.343, 5.45, 5.871], [10.218, 6.906, 9.454], [6.449, 5.076, 10.86], [9.062, 1.979, 10.623], [6.728, 1.423, 15.753], [2.101, 4.077, 11.679], [3.004, 6.016, 10.378], [9.826, 0.839, 15.824], [1.712, 0.873, 5.492], [9.026, 6.14, 12.029], [0.937, 6.281, 15.226], [3.841, 3.082, 21.629], [1.394, 8.446, 18.514], [1.751, 1.613, 16.376], [9.041, 8.329, 23.584], [3.607, 9.679, 16.199], [10.338, 3.078, 23.212], [2.427, 8.33, 22.111], [5.09, 3.078, 23.214], [6.562, 10.078, 21.822], [9.08, 9.892, 19.488], [2.759, 2.973, 18.266], [9.09, 6.577, 21.626], [4.31, 10.287, 19.612], [9.041, 1.331, 23.584], [10.338, 6.577, 23.212], [10.339, 10.077, 23.213], [7.675, 1.328, 22.108], [6.753, 4.751, 16.751], [2.627, 8.242, 20.086], [1.142, 5.5, 17.078], [7.688, 3.148, 17.91], [9.09, 10.077, 21.627], [3.792, 8.331, 23.587], [6.547, 8.367, 17.999], [10.409, 7.257, 17.515], [3.792, 4.835, 23.588], [2.426, 4.831, 22.112], [3.84, 6.572, 19.585], [10.333, 8.234, 19.822], [0.982, 4.828, 23.634], [3.792, 1.331, 23.587], [9.042, 4.83, 23.585], [1.313, 6.58, 21.823], [10.391, 8.773, 14.454], [9.092, 3.078, 21.626], [6.235, 8.327, 23.632], [0.003, 2.397, 17.943], [6.563, 3.078, 21.823], [10.267, 4.928, 18.571], [5.089, 10.077, 23.213], [10.076, 9.464, 16.29], [7.803, 8.288, 19.876], [6.234, 1.328, 23.635], [5.11, 8.531, 16.664], [1.312, 3.078, 21.825], [1.313, 10.08, 21.824], [7.676, 4.828, 22.108], [8.405, 1.304, 19.832], [2.425, 1.329, 22.112], [9.104, 6.575, 19.257], [1.563, 8.996, 16.413], [7.675, 8.329, 22.109], [6.236, 1.612, 17.589], [2.745, 4.807, 20.066], [5.082, 1.77, 19.616], [3.841, 10.079, 21.628], [5.089, 6.577, 23.212], [6.562, 6.578, 21.822], [3.841, 6.581, 21.628], [8.126, 4.89, 20.01], [6.16, 10.305, 18.59], [0.984, 8.328, 23.636], [2.475, 6.665, 18.017], [2.551, 1.123, 20.019], [9.063, 3.234, 19.317], [5.088, 8.171, 19.413], [7.499, 6.457, 17.777], [0.984, 1.327, 23.636], [3.639, 5.603, 13.162], [6.234, 4.827, 23.634], [0.298, 10.296, 18.344], [5.499, 8.35, 12.207], [1.657, 1.304, 18.401], [8.426, 9.309, 17.534], [4.248, 2.898, 14.74], [7.893, 4.187, 15.188], [7.638, 9.69, 11.517], [3.446, 2.726, 16.45], [4.234, 9.096, 13.236], [4.13, 3.442, 19.491], [2.646, 4.484, 16.081], [5.377, 5.513, 15.676], [5.488, 1.498, 14.418], [5.509, 2.298, 11.388], [10.349, 3.452, 15.388], [4.021, 4.781, 14.716], [1.552, 6.763, 12.45], [4.316, 1.028, 16.889], [0.839, 1.92, 12.052], [5.155, 5.033, 19.354], [3.114, 8.238, 14.508], [9.232, 7.724, 12.447], [4.449, 10.413, 14.512], [1.343, 7.646, 14.118]]}, "structure_after_r2SCAN": {"cell_angstrom": [10.5, 10.5, 29.0], "elements": "O Si O Si O O O O O O Si O Si O O O O Si O Si O O O Si O O Si O O O O Si Si Si O O Si O Si O O O O O O O Si Si Si O Si O Si Si O Si O O O O Si O Si Si O O O O O O Si O O Hf O O Hf Hf Hf Hf O Hf O O Hf O Hf Hf Hf Hf O Hf O O O Hf O O Hf Hf O O O O O O O O O O O Hf Hf O O O O O Hf O Hf Hf O Hf Hf O O O Hf O O O O O O O Hf O O O O O O O Ga O O O O Ga Ga Nb O O Ga Ga O Ga O O O O O O O Nb", "tags": "0111001110100100101001000110011000001110001100011101000001111011111110112112122221121222211112211221122221221212112122212112111222211211111212111111111111111111111111", "positions_angstrom": [[3.092, 1.121, 7.73], [9.17, 8.985, 11.451], [5.494, 5.751, 9.743], [6.226, 9.176, 10.968], [2.183, 6.984, 5.938], [3.866, 6.94, 7.979], [1.64, 2.357, 9.571], [9.827, 8.395, 10.015], [3.461, 1.612, 11.252], [9.058, 6.115, 8.648], [3.379, -0.064, 10.888], [5.565, 9.463, 7.571], [1.804, 0.98, 8.695], [10.175, 5.919, 10.785], [3.583, 2.873, 5.916], [0.832, 9.074, 6.577], [6.483, 1.822, 9.768], [8.568, 6.41, 7.137], [2.238, 10.31, 9.737], [7.041, 9.083, 8.133], [3.903, 4.361, 8.213], [7.424, 5.979, 11.727], [1.005, 6.893, 8.25], [4.42, 4.039, 6.698], [9.868, 6.897, 6.248], [6.227, 1.193, 12.521], [0.464, 1.951, 16.047], [9.535, 0.22, 5.569], [8.294, 2.97, 8.198], [9.167, 2.327, 13.204], [4.942, 10.152, 10.54], [8.001, 0.454, 6.102], [0.483, 0.132, 6.304], [3.167, 1.306, 6.125], [6.786, 10.088, 5.364], [8.024, 4.979, 6.515], [2.714, 5.49, 11.907], [5.432, 3.106, 17.229], [9.291, 3.669, 14.134], [7.524, 7.674, 7.379], [7.779, 2.079, 5.923], [0.487, 0.898, 7.75], [6.748, 8.531, 9.591], [9.508, 4.984, 13.164], [7.997, 10.326, 7.631], [5.934, 3.531, 6.905], [3.774, 6.914, 6.335], [7.889, 2.604, 9.712], [2.021, 2.507, 11.132], [2.911, 9.542, 12.119], [7.532, 3.424, 6.847], [5.423, 3.985, 11.634], [3.947, 5.738, 9.086], [5.308, 9.598, 5.974], [4.627, 8.132, 5.623], [0.841, 7.464, 6.726], [4.285, 0.281, 5.557], [7.664, 4.074, 10.323], [3.206, 9.639, 17.932], [9.944, 10.303, 12.041], [9.802, 1.437, 11.959], [4.343, 5.45, 5.871], [10.24, 6.874, 9.44], [6.438, 4.992, 10.848], [9.089, 1.873, 10.566], [7.021, 1.102, 15.532], [2.193, 3.973, 11.72], [3.003, 5.955, 10.371], [10.092, 0.703, 15.547], [1.712, 0.873, 5.492], [9.044, 6.064, 11.994], [1.18, 6.029, 15.142], [4.221, 2.83, 21.369], [1.681, 8.167, 18.274], [2.031, 1.387, 16.098], [9.422, 8.077, 23.323], [3.904, 9.42, 15.969], [10.718, 2.826, 22.951], [2.807, 8.078, 21.85], [5.47, 2.826, 22.953], [6.942, 9.826, 21.561], [9.406, 9.657, 19.25], [3.042, 2.707, 18.04], [9.471, 6.325, 21.366], [4.609, 10.021, 19.331], [9.421, 1.079, 23.323], [10.718, 6.325, 22.951], [10.72, 9.825, 22.952], [8.055, 1.076, 21.848], [6.949, 4.567, 16.704], [2.977, 8.011, 19.82], [1.45, 5.186, 16.929], [7.947, 2.891, 17.735], [9.47, 9.825, 21.366], [4.172, 8.079, 23.327], [6.884, 8.143, 17.747], [10.712, 6.918, 17.402], [4.172, 4.583, 23.327], [2.806, 4.579, 21.852], [4.186, 6.338, 19.311], [10.672, 8.032, 19.619], [1.363, 4.576, 23.374], [4.172, 1.079, 23.326], [9.422, 4.578, 23.324], [1.693, 6.328, 21.562], [10.561, 8.526, 14.288], [9.472, 2.826, 21.365], [6.615, 8.075, 23.371], [0.317, 2.168, 17.698], [6.944, 2.826, 21.562], [10.612, 4.638, 18.465], [5.47, 9.825, 22.952], [10.331, 9.355, 16.056], [8.147, 8.054, 19.637], [6.614, 1.076, 23.374], [5.45, 8.34, 16.425], [1.693, 2.826, 21.564], [1.693, 9.828, 21.563], [8.056, 4.576, 21.848], [8.738, 1.052, 19.612], [2.805, 1.077, 21.852], [9.44, 6.328, 19.046], [1.787, 8.706, 16.148], [8.055, 8.077, 21.848], [6.55, 1.342, 17.358], [3.134, 4.564, 19.801], [5.387, 1.521, 19.379], [4.221, 9.827, 21.368], [5.469, 6.325, 22.952], [6.942, 6.326, 21.561], [4.222, 6.329, 21.367], [8.423, 4.642, 19.766], [6.498, 10.066, 18.388], [1.364, 8.076, 23.375], [2.798, 6.418, 17.779], [2.872, 0.843, 19.757], [9.372, 2.992, 19.088], [5.425, 7.927, 19.146], [7.82, 6.259, 17.595], [1.364, 1.075, 23.375], [3.759, 5.53, 13.127], [6.614, 4.575, 23.373], [0.6, 10.065, 18.08], [5.611, 8.185, 12.078], [1.974, 1.031, 18.134], [8.733, 9.101, 17.29], [4.569, 2.715, 14.546], [8.1, 4.02, 15.164], [7.689, 9.659, 11.466], [3.73, 2.449, 16.208], [4.348, 8.935, 13.066], [4.469, 3.195, 19.18], [2.927, 4.211, 15.903], [5.598, 5.331, 15.599], [5.78, 1.291, 14.216], [5.511, 2.202, 11.263], [10.597, 3.323, 15.223], [4.293, 4.594, 14.568], [1.631, 6.633, 12.433], [4.602, 0.769, 16.726], [0.886, 1.821, 12.02], [5.508, 4.825, 18.946], [3.4, 8.025, 14.383], [9.179, 7.651, 12.396], [4.648, 10.276, 14.308], [1.575, 7.46, 14.117]]}, "run_times": ["melt and quench of 2 cells with the learned potential PET-MAD, 64 runs (166 atoms): 2,062 to 4,913 s each on 4 vCPUs (AMD EPYC, Intel Xeon).", "r²SCAN relaxation, 128 runs (166 atoms): 105 to 1,262 s each on 16 vCPUs (AMD EPYC, Intel Xeon).", "HSE06 single point, 4 runs (166 atoms): 441 to 734 s each on 16 vCPUs (AMD EPYC)."]}